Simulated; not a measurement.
{"material": "amorphous Sb₃₂Te₆₈", "nominal_atomic_percent": {"Sb": 32.0, "Te": 68.0}, "how_its_cells_were_made": "A learned potential (a NEP) cooled 6 melts of about 100 atoms (starting temperature 1200 K) at 2.1 to 6.3 K/ps, under 0.3 GPa, and another, PET-MAD, annealed them. VASP, in r²SCAN+rVV10 without spin, then relaxed each glass's atoms and volume at 0 K. The melts were cooled under a load, which was chosen to bring six trial glasses near their measured densities. So fast a quench leaves more disorder than a real glass has, and the composition may really crystallise or unmix.", "remarks": ["Some of these results are doubtful; see the notes after them."], "cells": 5, "density": {"method": "The volume that VASP's r²SCAN+rVV10 gave after the learned potential's quench.", "known_error": "It was about 4% under the measured density in 32 chalcogenide glasses and films.", "g_per_cm3": 5.89}, "thermal_conductivity": {"method": "Calculated by the harmonic theory of Allen and Feldman, in r²SCAN+rVV10 without spin, by our plane-wave PAW DFT code. That relaxed each cell's atoms again at its volume, to 0.003 eV/Å, and found its force constants by perturbation theory, at 300 eV and Γ. They were interpolated to 4×4×4 wavevectors, with the long-ranged forces of the Born charges. Those forces are left out in cells 1 and 2, where the filled and empty levels at that k-point, which may be a defect's, lie within 0.5 eV, and the levels there are smeared by 0.05 eV. A mode's diffusivity sums its couplings to the others by the heat flux, and we gave that sum's delta function a Gaussian's standard deviation of 0.26 meV, which is four spacings of the lower half of the modes. The modes have Bose–Einstein statistics, and the structure is frozen at every temperature. Anharmonicity, the long free paths of sound waves, any electrons' heat and a film's interfaces are left out.", "known_error": "It usually reads low, and it failed its check on changes. For about 35 chalcogenide glasses and films at room temperature, it gave a median of about 0.75 of the measured value, and 0.6 to 1.15 for eight in ten. Most bulk selenides read about 0.7, as did Ge₂Sb₂Te₅, the best-measured film, while one laboratory's films and two Te-rich glasses mostly read high. It followed the changes among bulk Ge–Ga–Se glasses, but among like tellurides it did worse than assuming none. Other temperatures are unchecked, and many such glasses soften or crystallise below 600 K.", "numerical_tests": "In tests on about ten chalcogenide cells, another k-point moved the value at 300 K by up to 4%, and the recommended 500 eV by about 1% at most. Leaving out the Born charges' forces lowered it by 2 to 6%. VASP's force constants, with our own sum, gave 7% more in one cell. Twice the atoms moved GeSe₂'s by −1 ± 3%.", "cautions": ["Some of these results are doubtful; see the notes after them."], "at_300_k_w_per_m_k": 0.173, "its_standard_error_over_the_cells": 0.006, "by_cell_at_300_k_w_per_m_k": {"1": 0.161, "2": 0.176, "3": 0.164, "4": 0.169, "5": 0.194}, "thermal_diffusivity_at_300_k_mm2_per_s": 0.151, "by_temperature_w_per_m_k": {"100 K": 0.162, "150 K": 0.168, "200 K": 0.171, "250 K": 0.172, "300 K": 0.173, "400 K": 0.173, "500 K": 0.174, "600 K": 0.174}, "notes_on_the_results": {"cautions": ["In every cell, some interpolated modes away from Γ are imaginary, and are left out.", "In cell 2, halving or doubling the Gaussian changes the value at 300 K by 19%.", "In cell 2, halving or doubling the Gaussian changes the value at 100 K by 20%."]}}, "minimum_thermal_conductivity": {"method": "Cahill and Pohl's formula, for comparison, with the speeds of sound from Voigt's averages of VASP's r²SCAN+rVV10 elastic constants. For those a learned potential proposed how the ions follow a strain.", "known_error": "It reads high. For about 35 chalcogenides, the value at 300 K was a median 1.3 times the measured one, and 1.1 to 2.1 for eight in ten. Such cells' Young's moduli average about 14% under the measured ones, so the speeds are probably a little low.", "longitudinal_and_transverse_speeds_km_per_s": [2.21, 1.16], "at_300_k_w_per_m_k": 0.23, "at_high_temperature_w_per_m_k": 0.23}, "thermodynamics": {"method": "Our harmonic sums over the same r²SCAN+rVV10 modes of our DFT code, at constant volume.", "known_error": "They weren't checked against measurements. They leave out anharmonicity, expansion, the glass transition and the configurational entropy.", "heat_capacity_j_per_g_k": {"100 K": 0.169, "150 K": 0.184, "200 K": 0.19, "250 K": 0.193, "300 K": 0.194, "400 K": 0.196, "500 K": 0.197, "600 K": 0.197}, "vibrational_entropy_at_300_k_j_per_k_and_mole_of_atoms": 51.0, "zero_point_energy_mev_per_atom": 16.3}, "vibrations": {"method": "Our sums over the same harmonic r²SCAN+rVV10 modes and Allen–Feldman diffusivities of our DFT code, with the cells pooled. A participation ratio is 1 where all atoms share a mode's energy equally.", "known_error": "They weren't checked against measurements. In four cells of various glasses, VASP's wavenumbers agreed within about 5 cm⁻¹ (root mean square). So small a cell describes the lowest band poorly, and overstates a localised mode's participation ratio.", "columns": ["per cent of the modes", "their mean diffusivity in mm²/s", "per cent of the conductivity at 300 K", "their mean participation ratio at Γ", "per cent of the infrared intensity at Γ, by the Born charges of cells 3, 4 and 5"], "by_wavenumber_per_cm": {"0 to 20": [3.8, 0.603, 15.6, 0.43, 2.3], "20 to 40": [13.4, 0.285, 25.7, 0.51, 6.1], "40 to 60": [17.5, 0.188, 22.0, 0.51, 11.0], "60 to 80": [16.2, 0.143, 15.4, 0.45, 18.9], "80 to 100": [10.9, 0.096, 6.9, 0.31, 18.1], "100 to 120": [8.3, 0.074, 4.0, 0.21, 15.8], "120 to 140": [9.2, 0.07, 4.2, 0.26, 15.5], "140 to 160": [12.5, 0.057, 4.6, 0.28, 9.1], "160 to 180": [8.1, 0.028, 1.4, 0.16, 3.0], "180 to 200": [0.2, 0.001, 0.0, 0.03, 0.1]}}, "dielectric_response": {"method": "Perturbation theory in r²SCAN+rVV10 by our DFT code, on one shifted k-point, with the ions' part from the harmonic modes at Γ. One soft mode can dominate that part in a cell, so these are medians over cells 3, 4 and 5.", "known_error": "These weren't checked against measurements, and defect levels in a quenched cell's gap can inflate them. In 99 chalcogenide cells the electronic constant was a median 6% above that of a method in VASP, and the static one 9%. In cells 3, 4 and 5, the program warned that the k-points may be too few for this response.", "electronic_dielectric_constant": 22.6, "static_dielectric_constant": 65.3, "mean_born_charges_e": {"Sb": 3.95, "Te": -1.86}}, "notes_on_the_results": {"remarks": ["5 of the 6 melts showed Bragg peaks at first, and ended amorphous only when cooled again, faster.", "1 of the 6 melts ended with crystallites or stacked layers, and is left out."]}, "run_times": ["r²SCAN+rVV10 relaxation, perturbation theory and Allen–Feldman sums in our DFT code, 2 runs (100 atoms): 3,103 to 3,539 s each on 16 vCPUs (AMD EPYC).", "r²SCAN+rVV10 relaxation, perturbation theory with a field and Allen–Feldman sums in our DFT code, 3 runs (100 atoms): 3,240 to 3,879 s each on 16 vCPUs (AMD EPYC)."]}